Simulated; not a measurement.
{"formula": "Sr5SnGe2", "space_group": "I4/mcm", "property": "relaxed structure and formation energy", "method": {"name": "r²SCAN", "program": "dft", "known_error": "On alloys and other crystals with few anions or none in our tests, it missed measured formation enthalpies by 0.05 eV per atom and volumes by 1.5% on average. Its competing phases and elements may have used any of our builds. Put on one zero, their energies agreed within 0.13 meV per atom in nine of ten, but about one magnetic run in fifty ended in another state."}, "notes": ["A learned potential took the relaxation's first steps, and DFT finished it. No distortion of lower symmetry was looked for, except any that an order of spins or orbitals brings, so the crystal may be unstable against one.", "The values with spin–orbit coupling rest on a further run, with no atom moved. All the others leave it out.", "The hull is built from a list of measured and predicted phases of these elements, in the same method. Most of those were relaxed by a learned potential and then loosely by DFT, which in a few left the potential's cell as it was.", "A label such as Sr1 counts that element's sites, in the structure's order.", "The formation energy is relative to fcc Sr (ferromagnetic in r²SCAN, unlike the real metal; the moments lower that metal by about 8 meV per Sr atom), grey Sn and diamond Ge.", "Our list of phases has no other structure of this formula, so none was compared.", "r²SCAN puts grey tin, the reference for Sn, about 0.1 eV per atom too far below white tin, the metal (against the real difference in Mehl et al., arXiv:2010.07168). So a metal's formation energy can be about 0.1 eV too high for each Sn atom, as our fit to measured intermetallics also finds, with a wide scatter. That changes its energy above the hull only where elemental Sn is a competing phase."], "caution": "Some of these results are doubtful; see the notes after them.", "structure": {"cell": {"a": 8.287, "c": 16.063}, "sites": [["Sr", "4c", 0, 0, 0], ["Sr", "16l", 0.1784, 0.6784, 0.1354], ["Sn", "4a", 0, 0, 0.25], ["Ge", "8h", 0.387, 0.887, 0]], "relaxed_in": "r²SCAN", "before_relaxation": {"source": "a calculated one from the Alexandria database", "space_group": "I4/mcm", "cell": {"a": 8.299, "c": 16.172}, "sites": [["Sr", "4c", 0, 0, 0], ["Sr", "16l", 0.1771, 0.6771, 0.1368], ["Sn", "4a", 0, 0, 0.25], ["Ge", "8h", 0.3863, 0.8863, 0]]}}, "values": {"formation_energy_eV_per_atom": -0.732, "energy_above_hull_meV_per_atom": 0, "cohesive_energy_eV_per_atom": 3.23, "band_gap_eV": 0.0, "states_at_fermi_level_per_eV_per_atom": 0.11, "unenhanced_sommerfeld_coefficient_mJ_per_K2_per_mol_of_atoms": 0.26, "density_g_per_cm3": 4.23, "volume_Å3_per_atom": 34.48, "magnetic_order": "none", "formation_energy_with_spin_orbit_eV_per_atom": -0.733, "band_gap_with_spin_orbit_eV": 0.0, "states_at_fermi_level_with_spin_orbit_per_eV_per_atom": 0.12, "dimensions_of_bonding": 3, "is_polar": false, "nearest_neighbours_Å": {"Ge–Ge": 2.65, "Sr–Ge": 3.27, "Sr–Sn": 3.56}, "neighbours": {"Sr1": "4 Ge at 3.34 Å, 8 Sr at 3.74 Å and 2 Sn at 4.02 Å", "Sr2": "3 Ge (1 at 3.27 and 2 at 3.30 Å), 2 Sn at 3.56 Å and 4 Sr (2 at 3.74, 1 at 4.04 and 1 at 4.18 Å)", "Sn": "10 Sr (8 at 3.56 and 2 at 4.02 Å)", "Ge": "1 Ge at 2.65 Å and 8 Sr (2 at 3.27, 4 at 3.30 and 2 at 3.34 Å)"}, "lowest_mixture_of_other_formulas": [{"formula": "Sr2Ge", "space_group": "Pnma", "share_of_atoms": 0.375, "formation_energy_eV_per_atom": -0.649, "structure_is_from": "the Materials Project"}, {"formula": "Sr2Sn", "space_group": "Pnma", "share_of_atoms": 0.375, "formation_energy_eV_per_atom": -0.753, "structure_is_from": "the Materials Project"}, {"formula": "SrGe", "space_group": "Cmcm", "share_of_atoms": 0.25, "formation_energy_eV_per_atom": -0.721, "structure_is_from": "the Materials Project"}], "energy_above_that_mixture_meV_per_atom": -26}, "notes_on_the_results": {"notes": ["The states at the Fermi level are averaged over about 0.1 eV. Its bands overlap so little that this average may be what gives it most of them, so they and the Sommerfeld coefficient are only rough.", "The relaxed crystal is itself among the listed phases, one from Alexandria.", "No moments survive from a start with parallel spins.", "It has no gap, as the valence and conduction bands overlap, by at least 0.10 eV.", "With spin–orbit coupling it has no gap, as the valence and conduction bands overlap by at least 0.09 eV. Without it there is none, as they overlap by at least 0.10 eV. The two overlaps come from different k-points, so a change in them needn't all be the coupling's.", "Its bands, in r²SCAN, touch or overlap only slightly, and that functional can close a real gap."]}, "run_times": {"relaxation_and_ground_state": ["The learned potential PET-MAD, first guess at the structure, which DFT may not use (16 atoms): 11 s on 4 vCPUs (AMD EPYC).", "r²SCAN single point, 2 runs (16 atoms): 16 s (75 k-points, light settings) and 17 s (16 k-points, spin-polarised) on 4 vCPUs (AMD EPYC).", "r²SCAN single point, 2 runs (16 atoms): 10 s (75 k-points, spin-polarised, light settings) and 15 s (200 k-points) on 16 vCPUs (AMD EPYC).", "r²SCAN relaxation (16 atoms, 75 k-points, 5 steps): 13 s on 16 vCPUs (AMD EPYC).", "r²SCAN single point with band energies, 3 runs (16 atoms, 5×5×5 k-mesh): from 10 s (bands at 7 k-points) to 18 s (bands at 154 k-points) on 16 vCPUs (AMD EPYC), summing to 45 s.", "r²SCAN single point with density of states (16 atoms, 32 k-points, 256-point k-mesh for the density of states): 12 s on 16 vCPUs (AMD EPYC).", "r²SCAN+SOC single point with density of states (16 atoms, 32 k-points, 256-point k-mesh for the density of states): 35 s on 16 vCPUs (AMD EPYC).", "r²SCAN+SOC single point with band energies (16 atoms, 32 k-points, bands at 9 k-points): 19 s on 16 vCPUs (AMD EPYC).", "Together these used 43 vCPU-minutes."]}}